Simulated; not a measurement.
{"formula": "TlNdMo2O8", "space_group": "P4/nnc", "property": "electric field gradients and quadrupole couplings", "method": {"name": "r²SCAN", "program": "our DFT code", "known_error": "In our tests on 74 crystals, 83 quadrupole couplings of various elements lay typically 10% from the measured ones, and within 25% four times in five, though small ones can be far off."}, "notes": ["The gradients are for atoms at rest. Vzz is the tensor's principal value of largest size. A coupling is the size of eQVzz/h, for the isotope's tabulated quadrupole moment Q (Stone, IAEA, INDC(NDS)-0833, 2021).", "Spin–orbit coupling is left out, which can move the gradients at and beside Tl. In our tests it moved some heavy elements' by next to nothing, and Bi's in Bi₂Se₃ by over half.", "We haven't compared a gradient at Tl with measurement, so the known error doesn't cover it.", "Any hyperfine field from the 4f moments of Nd is left out.", "The remaining notes are on the crystal's structure and ground state.", "Nd is calculated as trivalent, with its 4f electrons held in the core, so their moment and levels are left out. Its PAW file is pslibrary's, regenerated with an added f projector that was set by agreement with VASP.", "The gap in r²SCAN is usually too narrow, but the 4f levels that are left out, above all Pr's and Tb's, can really lie inside a wide gap, and make the real one narrower still.", "The ground state's values with spin–orbit coupling are our DFT code's without it, plus the changes that VASP finds in r²SCAN, since our DFT code can't add it with our PAW files that hold 4f electrons in the core."], "caution": "Some of these results are doubtful; see the notes after them.", "structure": {"origin_choice": 2, "cell": {"a": 6.291, "c": 9.58}, "sites": [["Tl", "2a", 0.25, 0.25, 0.25], ["Nd", "2b", 0.25, 0.25, 0.75], ["Mo", "4d", 0.25, 0.75, 0], ["O", "16k", 0.0569, 0.6341, 0.1107]], "relaxed_in": "r²SCAN", "starting_structure": "a calculated one from the Materials Project"}, "values": {"sites": {"Tl": {"Vzz_1e21_V_per_m2": 7.22, "asymmetry": 0.0}, "Nd": {"Vzz_1e21_V_per_m2": null}, "Mo": {"Vzz_1e21_V_per_m2": -5.5, "asymmetry": 0.0, "isotope": "95Mo", "quadrupole_coupling_size_MHz": 2.93, "highest_NQR_line_MHz": 0.878}, "O": {"Vzz_1e21_V_per_m2": -2.43, "asymmetry": 0.94, "Vzz_axis": "at 85° to its shortest bond (to Mo)", "isotope": "17O", "quadrupole_coupling_size_MHz": 1.51, "highest_NQR_line_MHz": 0.402}}}, "ground_state": {"method": "r²SCAN", "program": "our DFT code", "energy_above_hull_meV_per_atom": 0, "magnetic_order_without_4f_moments": "none"}, "notes_on_the_results": {"notes": ["In 10²¹ V/m², Vzz comes out as +7.68 (asymmetry 0.00) at Nd. That isn't given as a value, since the 4f electrons are frozen as a round shell, which leaves out their own gradient.", "By Löwdin's projections, O's p orbital along the axis of Vzz holds 1.66 electrons, and the two across it 1.58 each on average. These counts move charge from anions to cations, so they compare only between sites with like neighbours, and to about 0.03 electron. In our tests an imbalance of under 0.2 electron followed the gradient poorly.", "Where the asymmetry is near 1, Vzz's sign and axis say little."]}, "run_times": {"this_property": ["Our DFT code, r²SCAN single point with electric field gradients (24 atoms, 100 k-points): 19 s on 4 vCPUs (AMD EPYC).", "Our DFT code, r²SCAN single point (24 atoms, 100 k-points): 27 s on 4 vCPUs (AMD EPYC).", "Together these used 3.1 vCPU-minutes."]}}